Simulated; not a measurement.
{"formula": "CaHfRh", "space_group": "P4/nmm", "property": "relaxed structure and formation energy", "method": {"name": "r²SCAN", "program": "dft", "known_error": "On alloys and other crystals with few anions or none in our tests, it missed measured formation enthalpies by 0.05 eV per atom and volumes by 1.5% on average. Its competing phases and elements may have used any of our builds. Put on one zero, their energies agreed within 0.13 meV per atom in nine of ten, but about one magnetic run in fifty ended in another state."}, "notes": ["A learned potential took the relaxation's first steps, and DFT finished it. No distortion of lower symmetry was looked for, except any that an order of spins or orbitals brings, so the crystal may be unstable against one.", "The values with spin–orbit coupling rest on a further run, with no atom moved. All the others leave it out.", "The hull is built from a list of measured and predicted phases of these elements, in the same method. Most of those were relaxed by a learned potential and then loosely by DFT, which in a few left the potential's cell as it was.", "In our tests the cohesive energies of 22 transition metals missed by 0.4 eV per atom on average, and a compound carries its elements' errors in proportion.", "The states at the Fermi level are averaged over about 0.1 eV.", "The formation energy is relative to fcc Ca, hcp Hf and fcc Rh.", "Our list of phases has no other structure of this formula, so none was compared."], "structure": {"origin_choice": 2, "cell": {"a": 4.499, "c": 7.261}, "sites": [["Ca", "2c", 0.25, 0.25, 0.3655], ["Hf", "2a", 0.75, 0.25, 0], ["Rh", "2c", 0.25, 0.25, 0.8097]], "relaxed_in": "r²SCAN", "before_relaxation": {"source": "a calculated one from the Alexandria database", "space_group": "P4/nmm", "origin_choice": 2, "cell": {"a": 4.514, "c": 7.258}, "sites": [["Ca", "2c", 0.25, 0.25, 0.3655], ["Hf", "2a", 0.75, 0.25, 0], ["Rh", "2c", 0.25, 0.25, 0.8077]]}}, "values": {"formation_energy_eV_per_atom": -0.544, "energy_above_hull_meV_per_atom": 87, "cohesive_energy_eV_per_atom": 5.17, "band_gap_eV": 0.0, "states_at_fermi_level_per_eV_per_atom": 0.98, "unenhanced_sommerfeld_coefficient_mJ_per_K2_per_mol_of_atoms": 2.31, "density_g_per_cm3": 7.26, "volume_Å3_per_atom": 24.5, "magnetic_order": "none", "formation_energy_with_spin_orbit_eV_per_atom": -0.546, "band_gap_with_spin_orbit_eV": 0.0, "states_at_fermi_level_with_spin_orbit_per_eV_per_atom": 0.99, "dimensions_of_bonding": 3, "is_polar": false, "nearest_neighbours_Å": {"Hf–Rh": 2.64, "Ca–Rh": 3.23}, "neighbours": {"Ca": "5 Rh (1 at 3.23 and 4 at 3.43 Å), 4 Hf at 3.48 Å and 4 Ca at 3.73 Å", "Hf": "4 Rh at 2.64 Å, 4 Hf at 3.18 Å and 4 Ca at 3.48 Å [distorted cuboctahedron]", "Rh": "4 Hf at 2.64 Å and 5 Ca (1 at 3.23 and 4 at 3.43 Å)"}, "lowest_mixture_of_other_formulas": [{"formula": "HfRh", "space_group": "Cmcm", "share_of_atoms": 0.667, "formation_energy_eV_per_atom": -0.946, "structure_is_by_analogy": true}, {"formula": "Ca", "share_of_atoms": 0.333}], "energy_above_that_mixture_meV_per_atom": 87}, "notes_on_the_results": {"notes": ["No lower state came from starting with parallel or opposed spins."]}, "run_times": {"relaxation_and_ground_state": ["The learned potential PET-MAD, first guess at the structure, which DFT may not use (6 atoms): 14 s on 4 vCPUs (AMD EPYC).", "r²SCAN single point, 16 runs: from 11 s (6 atoms, 216 k-points, light settings) to 47 s (12 atoms, 128 k-points, spin-polarised, light settings) on 4 vCPUs (AMD EPYC), summing to 6.7 min.", "r²SCAN single point (12 atoms, 108 k-points, spin-polarised, light settings): 14 s on 16 vCPUs (AMD EPYC).", "r²SCAN relaxation (6 atoms, 256 k-points, 5 steps): 17 s on 4 vCPUs (AMD EPYC).", "r²SCAN single point with band energies (6 atoms, 294 k-points, bands at 160 k-points): 22 s on 4 vCPUs (AMD EPYC).", "r²SCAN single point with density of states (6 atoms, 128 k-points, 1,024-point k-mesh for the density of states): 22 s on 4 vCPUs (AMD EPYC).", "r²SCAN+SOC single point with density of states (6 atoms, 128 k-points, 1,024-point k-mesh for the density of states): 18 s on 16 vCPUs (AMD EPYC).", "Together these used 40 vCPU-minutes."]}}